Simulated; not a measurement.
{"material": "monolayer BiOI on Pt₃Sn(111)", "family": "contacts to monolayer semiconductors", "design": {"channel": "BiOI", "contact": "Pt3Sn", "face": null}, "system": "monolayer BiOI on Pt₃Sn(111)", "channel": "BiOI", "contact": "Pt₃Sn", "contact_structure": "L1₂", "contact_face": "(111)", "method": "One unstrained sheet on a slab of the contact, relaxed in r²SCAN+rVV10 by our DFT code, with 0.1 eV of Gaussian smearing, from a structure that the learned potential PET-MAD had chosen and relaxed. The Fermi level and the electrostatic potential are from r²SCAN+rVV10 single points in our DFT code. The work of separation is from r²SCAN+rVV10 single points on the whole and its two parts, in our DFT code. The free sheet's HSE06 band edges, from our DFT code, with spin–orbit shifts from HSE06 runs with and without the coupling in our DFT code, are placed by the electrostatic potential at the sheet's innermost atoms. The values are the cells' weighted mean. The check against measurements used spin–orbit shifts from r²SCAN+rVV10 in VASP, and wasn't repeated with the shifts that are used here.", "check_against_measurements": {"summary": "Against published spectra of 18 monolayers on clean conductors (such as those of Bruix et al.), hole barriers were 0.20 eV off (root mean square, and 0.64 at worst), and the change from one channel to another 0.13 eV off, while three monolayer transistors' electron barriers (Xing et al. and Liu et al.) were 0.16 to 0.63 eV under the calculated ones. The change from one contact to another is much less sure: in those spectra it was 0.23 eV off, no better than predicting no change (0.20), and in devices, mostly of thicker flakes that were calculated as one sheet, it was 0.34 eV off against 0.42, a gain that rests on one laboratory's series, with only 5 of 14 large calculated changes measured at half their size or more. One more measured contact gave no result, as its relaxation didn't settle. A later comparison, with one spectrum each of MoSSe, WSSe, PtTe₂, phosphorene, arsenene and PbI₂ (such as that of Sakano et al.), was worse: their hole barriers were 0.38 eV off (0.73 for phosphorene), and a change of channel 0.41 eV, against 0.73 for predicting none. Beyond those, only the dichalcogenides of Mo and W, PtSe₂, InSe and GaSe were compared. The other properties, the metallic compounds and most of the other contacts weren't.", "properties": {"electron barrier": {"bar": "missed, with an error of 0.23 eV in a change of contact in spectra, against 0.20 for predicting no change, though it met the bar in devices and, over all the spectra, for a change of channel", "least_change_taken_as_resolved": "0.45 eV"}, "hole barrier": {"bar": "missed, with an error of 0.23 eV in a change of contact in spectra, against 0.20 for predicting no change, though it met the bar in devices and, over all the spectra, for a change of channel", "least_change_taken_as_resolved": "0.45 eV"}}, "failed": {"a barrier's change between two contacts, against spectra": "an error in a change of 0.23 eV, against a bar of 0.40 and 0.20 for predicting no change, though it beat that against devices"}}, "limits": "This is an ideal, clean and static contact to an undoped sheet, unlike a metal that is evaporated straight onto one. The free sheet's edges are moved rigidly, which leaves out the contact's screening of the gap and the mixing of their states. Barriers read from transistors can be far lower. Only pure Fe, Co and Ni have spin, and no charge density wave is looked for, though a contact's free top layer can relax into one. The sheet can shift one thin slab's work function by up to about 0.3 eV.", "definitions": "The electron barrier is the sheet's conduction edge less the Fermi level, and the hole barrier the Fermi level less its valence edge. The spacing is between the two facing planes of atoms. The work of separation parts the two without letting either relax.", "free_sheet": {"structure": "matlockite type", "lattice_A": [3.984, 3.984], "ionisation_energy_eV": 6.767, "electron_affinity_eV": 4.824}, "values": {"electron_barrier_eV": -0.053, "hole_barrier_eV": 1.996, "work_function_of_slab_underside_eV": 5.191, "vacuum_level_change_on_adding_sheet_eV": -0.382, "rigid_work_of_separation_J_per_m2": 0.369, "spacing_between_outer_planes_A": 3.464}, "cells": [{"contact_thickness": "4 planes", "contact_strains": [-0.0063, -0.0438], "area_A2": 79.38, "weight": 0.5, "values": {"electron_barrier_eV": -0.064, "hole_barrier_eV": 2.007, "work_function_of_slab_underside_eV": 5.195, "vacuum_level_change_on_adding_sheet_eV": -0.397, "rigid_work_of_separation_J_per_m2": 0.374, "spacing_between_outer_planes_A": 3.436}, "largest_force_eV_per_A": 0.017, "structure_from_learned_potential": {"cell_A": [[3.984, 3.984, 0.0], [-11.953, 7.969, 0.0], [0.0, 0.0, 30.881]], "symbols": ["Bi", "I", "Bi", "O", "O", "I", "Bi", "I", "Bi", "O", "O", "I", "Bi", "I", "Bi", "O", "O", "I", "Bi", "I", "Bi", "O", "O", "I", "Bi", "I", "Bi", "O", "O", "I", "Pt", "Pt", "Pt", "Pt", "Pt", "Pt", "Pt", "Pt", "Pt", "Sn", "Sn", "Sn", "Pt", "Pt", "Pt", "Pt", "Pt", "Pt", "Pt", "Pt", "Pt", "Sn", "Sn", "Sn", "Pt", "Pt", "Pt", "Pt", "Pt", "Pt", "Pt", "Pt", "Pt", "Sn", "Sn", "Sn", "Pt", "Pt", "Pt", "Pt", "Pt", "Pt", "Pt", "Pt", "Pt", "Sn", "Sn", "Sn"], "positions_A": [[-15.673, 18.819, 21.971], [-13.674, 20.807, 23.844], [-13.7, 20.826, 19.529], [-15.666, 20.819, 20.756], [-13.69, 18.818, 20.712], [-15.691, 18.792, 17.53], [-11.706, 14.858, 22.0], [-9.714, 16.854, 23.867], [-9.704, 16.833, 19.557], [-11.701, 16.833, 20.729], [-9.704, 14.866, 20.787], [-11.625, 14.846, 17.501], [-11.699, 18.833, 21.96], [-9.712, 20.828, 23.839], [-9.705, 20.819, 19.515], [-11.703, 20.815, 20.716], [-9.702, 18.834, 20.738], [-11.709, 18.751, 17.538], [-7.697, 10.86, 22.014], [-5.7, 12.842, 23.87], [-5.718, 12.861, 19.581], [-7.693, 12.859, 20.8], [-5.715, 10.852, 20.747], [-7.745, 10.949, 17.634], [-7.702, 14.867, 22.028], [-5.713, 16.843, 23.881], [-5.706, 16.852, 19.604], [-7.708, 16.855, 20.787], [-5.704, 14.851, 20.796], [-7.673, 14.868, 17.773], [-6.617, 6.579, 14.457], [-1.276, 5.27, 14.398], [0.03, -0.044, 14.468], [-3.915, 5.99, 14.489], [1.368, 4.632, 14.394], [-9.259, 7.297, 14.42], [-4.664, 8.614, 14.398], [-3.282, 3.312, 14.538], [-9.952, 9.935, 14.395], [-5.93, 3.971, 14.483], [-0.633, 2.615, 14.562], [-7.282, 9.26, 14.519], [-5.755, 9.74, 12.081], [-4.427, 4.427, 12.081], [0.885, 3.099, 12.081], [-7.084, 5.091, 12.081], [-1.771, 3.763, 12.081], [-8.412, 10.404, 12.081], [-7.748, 7.748, 12.081], [-2.435, 6.419, 12.081], [-1.107, 1.107, 12.081], [-5.091, 7.084, 12.132], [0.221, 5.755, 12.132], [-10.404, 8.412, 12.132], [-8.854, 8.854, 9.745], [-3.542, 7.526, 9.745], [-2.214, 2.214, 9.745], [-6.198, 8.19, 9.745], [-0.885, 6.862, 9.745], [0.443, 1.55, 9.745], [-6.862, 10.847, 9.745], [-5.534, 5.534, 9.745], [-0.221, 4.206, 9.745], [-8.19, 6.198, 9.702], [-2.878, 4.87, 9.702], [2.435, 3.542, 9.702], [0.0, 0.0, 7.431], [-6.641, 6.641, 7.431], [-1.328, 5.313, 7.431], [-9.297, 7.305, 7.431], [-3.984, 5.977, 7.431], [1.328, 4.648, 7.431], [1.992, 1.992, 7.431], [-4.648, 8.633, 7.431], [-3.32, 3.32, 7.431], [-7.305, 9.297, 7.0], [-5.977, 3.984, 7.0], [-0.664, 2.656, 7.0]]}, "structure_after_dft": {"cell_A": [[3.984, 3.984, 0.0], [-11.953, 7.969, 0.0], [0.0, 0.0, 30.881]], "symbols": ["Bi", "I", "Bi", "O", "O", "I", "Bi", "I", "Bi", "O", "O", "I", "Bi", "I", "Bi", "O", "O", "I", "Bi", "I", "Bi", "O", "O", "I", "Bi", "I", "Bi", "O", "O", "I", "Pt", "Pt", "Pt", "Pt", "Pt", "Pt", "Pt", "Pt", "Pt", "Sn", "Sn", "Sn", "Pt", "Pt", "Pt", "Pt", "Pt", "Pt", "Pt", "Pt", "Pt", "Sn", "Sn", "Sn", "Pt", "Pt", "Pt", "Pt", "Pt", "Pt", "Pt", "Pt", "Pt", "Sn", "Sn", "Sn", "Pt", "Pt", "Pt", "Pt", "Pt", "Pt", "Pt", "Pt", "Pt", "Sn", "Sn", "Sn"], "positions_A": [[-15.679, 18.826, 22.122], [-13.691, 20.819, 23.98], [-13.681, 20.818, 19.678], [-15.681, 20.812, 20.896], [-13.691, 18.826, 20.901], [-15.698, 18.793, 17.766], [-11.697, 14.844, 22.147], [-9.702, 16.843, 23.996], [-9.716, 16.841, 19.699], [-11.693, 16.839, 20.922], [-9.699, 14.851, 20.926], [-11.667, 14.868, 17.84], [-11.701, 18.83, 22.134], [-9.709, 20.828, 23.987], [-9.699, 20.811, 19.688], [-11.704, 20.819, 20.897], [-9.701, 18.837, 20.925], [-11.681, 18.802, 17.834], [-7.707, 10.859, 22.124], [-5.714, 12.843, 23.979], [-5.706, 12.851, 19.681], [-7.708, 12.852, 20.915], [-5.719, 10.848, 20.895], [-7.745, 10.874, 17.831], [-7.702, 14.847, 22.141], [-5.71, 16.831, 23.994], [-5.719, 16.852, 19.716], [-7.703, 16.842, 20.929], [-5.718, 14.84, 20.911], [-7.707, 14.856, 17.875], [-6.617, 6.617, 14.366], [-1.3, 5.289, 14.347], [0.029, -0.018, 14.357], [-3.962, 5.955, 14.355], [1.353, 4.625, 14.341], [-9.276, 7.285, 14.349], [-4.624, 8.61, 14.347], [-3.285, 3.293, 14.361], [-9.928, 9.932, 14.352], [-5.947, 3.964, 14.5], [-0.628, 2.633, 14.532], [-7.275, 9.272, 14.507], [-5.755, 9.74, 11.97], [-4.427, 4.427, 11.97], [0.885, 3.099, 11.97], [-7.084, 5.091, 11.97], [-1.771, 3.763, 11.97], [-8.412, 10.404, 11.97], [-7.748, 7.748, 11.97], [-2.435, 6.419, 11.97], [-1.107, 1.107, 11.97], [-5.091, 7.084, 12.081], [0.221, 5.755, 12.081], [-10.404, 8.412, 12.081], [-8.854, 8.854, 9.643], [-3.542, 7.526, 9.643], [-2.214, 2.214, 9.643], [-6.198, 8.19, 9.643], [-0.885, 6.862, 9.643], [0.443, 1.55, 9.643], [-6.862, 10.847, 9.643], [-5.534, 5.534, 9.643], [-0.221, 4.206, 9.643], [-8.19, 6.198, 9.555], [-2.878, 4.87, 9.555], [2.435, 3.542, 9.555], [0.0, 0.0, 7.292], [-6.641, 6.641, 7.292], [-1.328, 5.313, 7.292], [-9.297, 7.305, 7.292], [-3.984, 5.977, 7.292], [1.328, 4.648, 7.292], [1.992, 1.992, 7.292], [-4.648, 8.633, 7.292], [-3.32, 3.32, 7.292], [-7.305, 9.297, 7.001], [-5.977, 3.984, 7.001], [-0.664, 2.656, 7.001]]}}, {"contact_thickness": "5 planes", "contact_strains": [-0.0063, -0.0438], "area_A2": 79.38, "weight": 0.5, "values": {"electron_barrier_eV": -0.043, "hole_barrier_eV": 1.986, "work_function_of_slab_underside_eV": 5.186, "vacuum_level_change_on_adding_sheet_eV": -0.367, "rigid_work_of_separation_J_per_m2": 0.364, "spacing_between_outer_planes_A": 3.491}, "largest_force_eV_per_A": 0.024, "structure_from_learned_potential": {"cell_A": [[3.984, 3.984, 0.0], [-11.953, 7.969, 0.0], [0.0, 0.0, 33.275]], "symbols": ["Bi", "I", "Bi", "O", "O", "I", "Bi", "I", "Bi", "O", "O", "I", "Bi", "I", "Bi", "O", "O", "I", "Bi", "I", "Bi", "O", "O", "I", "Bi", "I", "Bi", "O", "O", "I", "Pt", "Pt", "Pt", "Pt", "Pt", "Pt", "Pt", "Pt", "Pt", "Sn", "Sn", "Sn", "Pt", "Pt", "Pt", "Pt", "Pt", "Pt", "Pt", "Pt", "Pt", "Sn", "Sn", "Sn", "Pt", "Pt", "Pt", "Pt", "Pt", "Pt", "Pt", "Pt", "Pt", "Sn", "Sn", "Sn", "Pt", "Pt", "Pt", "Pt", "Pt", "Pt", "Pt", "Pt", "Pt", "Sn", "Sn", "Sn", "Pt", "Pt", "Pt", "Pt", "Pt", "Pt", "Pt", "Pt", "Pt", "Sn", "Sn", "Sn"], "positions_A": [[-15.676, 18.825, 24.366], [-13.677, 20.812, 26.238], [-13.703, 20.831, 21.924], [-15.67, 20.825, 23.151], [-13.694, 18.823, 23.107], [-15.697, 18.798, 19.929], [-11.71, 14.862, 24.392], [-9.718, 16.858, 26.26], [-9.709, 16.838, 21.948], [-11.705, 16.838, 23.12], [-9.708, 14.871, 23.178], [-11.629, 14.853, 19.892], [-11.702, 18.837, 24.353], [-9.715, 20.833, 26.232], [-9.71, 20.824, 21.908], [-11.706, 20.82, 23.111], [-9.706, 18.838, 23.13], [-11.711, 18.761, 19.936], [-7.7, 10.866, 24.407], [-5.703, 12.848, 26.265], [-5.721, 12.867, 21.974], [-7.697, 12.865, 23.192], [-5.718, 10.858, 23.141], [-7.748, 10.948, 20.027], [-7.705, 14.873, 24.419], [-5.717, 16.848, 26.275], [-5.709, 16.857, 21.995], [-7.711, 16.859, 23.177], [-5.707, 14.857, 23.188], [-7.678, 14.873, 20.16], [-6.606, 6.571, 16.842], [-1.27, 5.251, 16.787], [0.04, -0.058, 16.856], [-3.899, 6.006, 16.877], [1.383, 4.646, 16.786], [-9.242, 7.312, 16.813], [-4.674, 8.626, 16.79], [-3.302, 3.32, 16.925], [-9.965, 9.945, 16.785], [-5.933, 3.969, 16.867], [-0.637, 2.611, 16.948], [-7.284, 9.258, 16.904], [-5.755, 9.74, 14.46], [-4.427, 4.427, 14.46], [0.885, 3.099, 14.46], [-7.084, 5.091, 14.46], [-1.771, 3.763, 14.46], [-8.412, 10.404, 14.46], [-7.748, 7.748, 14.46], [-2.435, 6.419, 14.46], [-1.107, 1.107, 14.46], [-5.091, 7.084, 14.528], [0.221, 5.755, 14.528], [-10.404, 8.412, 14.528], [-8.854, 8.854, 12.108], [-3.542, 7.526, 12.108], [-2.214, 2.214, 12.108], [-6.198, 8.19, 12.108], [-0.885, 6.862, 12.108], [0.443, 1.55, 12.108], [-6.862, 10.847, 12.108], [-5.534, 5.534, 12.108], [-0.221, 4.206, 12.108], [-8.19, 6.198, 12.092], [-2.878, 4.87, 12.092], [2.435, 3.542, 12.092], [0.0, 0.0, 9.751], [-6.641, 6.641, 9.751], [-1.328, 5.313, 9.751], [-9.297, 7.305, 9.751], [-3.984, 5.977, 9.751], [1.328, 4.648, 9.751], [1.992, 1.992, 9.751], [-4.648, 8.633, 9.751], [-3.32, 3.32, 9.751], [-7.305, 9.297, 9.723], [-5.977, 3.984, 9.723], [-0.664, 2.656, 9.723], [0.885, 3.099, 7.435], [-5.755, 9.74, 7.435], [-4.427, 4.427, 7.435], [-8.412, 10.404, 7.435], [-7.084, 5.091, 7.435], [-1.771, 3.763, 7.435], [-1.107, 1.107, 7.435], [-7.748, 7.748, 7.435], [-2.435, 6.419, 7.435], [-10.404, 8.412, 7.0], [-5.091, 7.084, 7.0], [0.221, 5.755, 7.0]]}, "structure_after_dft": {"cell_A": [[3.984, 3.984, 0.0], [-11.953, 7.969, 0.0], [0.0, 0.0, 33.275]], "symbols": ["Bi", "I", "Bi", "O", "O", "I", "Bi", "I", "Bi", "O", "O", "I", "Bi", "I", "Bi", "O", "O", "I", "Bi", "I", "Bi", "O", "O", "I", "Bi", "I", "Bi", "O", "O", "I", "Pt", "Pt", "Pt", "Pt", "Pt", "Pt", "Pt", "Pt", "Pt", "Sn", "Sn", "Sn", "Pt", "Pt", "Pt", "Pt", "Pt", "Pt", "Pt", "Pt", "Pt", "Sn", "Sn", "Sn", "Pt", "Pt", "Pt", "Pt", "Pt", "Pt", "Pt", "Pt", "Pt", "Sn", "Sn", "Sn", "Pt", "Pt", "Pt", "Pt", "Pt", "Pt", "Pt", "Pt", "Pt", "Sn", "Sn", "Sn", "Pt", "Pt", "Pt", "Pt", "Pt", "Pt", "Pt", "Pt", "Pt", "Sn", "Sn", "Sn"], "positions_A": [[-15.687, 18.827, 24.562], [-13.7, 20.821, 26.419], [-13.689, 20.819, 22.116], [-15.69, 20.813, 23.335], [-13.698, 18.827, 23.342], [-15.706, 18.796, 20.213], [-11.705, 14.844, 24.584], [-9.71, 16.842, 26.433], [-9.725, 16.844, 22.136], [-11.701, 16.839, 23.36], [-9.707, 14.85, 23.362], [-11.679, 14.866, 20.273], [-11.709, 18.831, 24.573], [-9.716, 20.828, 26.425], [-9.708, 20.813, 22.127], [-11.711, 20.82, 23.338], [-9.709, 18.836, 23.363], [-11.69, 18.803, 20.274], [-7.716, 10.861, 24.562], [-5.724, 12.845, 26.417], [-5.712, 12.849, 22.119], [-7.717, 12.852, 23.351], [-5.727, 10.849, 23.335], [-7.75, 10.868, 20.272], [-7.71, 14.847, 24.576], [-5.719, 16.831, 26.43], [-5.727, 16.852, 22.151], [-7.712, 16.842, 23.364], [-5.727, 14.841, 23.347], [-7.718, 14.854, 20.303], [-6.623, 6.626, 16.729], [-1.307, 5.295, 16.716], [0.021, -0.009, 16.721], [-3.967, 5.964, 16.724], [1.346, 4.632, 16.713], [-9.282, 7.292, 16.718], [-4.629, 8.618, 16.715], [-3.292, 3.301, 16.73], [-9.934, 9.94, 16.719], [-5.953, 3.973, 16.929], [-0.635, 2.64, 16.962], [-7.281, 9.281, 16.938], [-5.755, 9.74, 14.346], [-4.427, 4.427, 14.346], [0.885, 3.099, 14.346], [-7.084, 5.091, 14.346], [-1.771, 3.763, 14.346], [-8.412, 10.404, 14.346], [-7.748, 7.748, 14.346], [-2.435, 6.419, 14.346], [-1.107, 1.107, 14.346], [-5.091, 7.084, 14.453], [0.221, 5.755, 14.453], [-10.404, 8.412, 14.453], [-8.854, 8.854, 12.0], [-3.542, 7.526, 12.0], [-2.214, 2.214, 12.0], [-6.198, 8.19, 12.0], [-0.885, 6.862, 12.0], [0.443, 1.55, 12.0], [-6.862, 10.847, 12.0], [-5.534, 5.534, 12.0], [-0.221, 4.206, 12.0], [-8.19, 6.198, 11.996], [-2.878, 4.87, 11.996], [2.435, 3.542, 11.996], [0.0, 0.0, 9.651], [-6.641, 6.641, 9.651], [-1.328, 5.313, 9.651], [-9.297, 7.305, 9.651], [-3.984, 5.977, 9.651], [1.328, 4.648, 9.651], [1.992, 1.992, 9.651], [-4.648, 8.633, 9.651], [-3.32, 3.32, 9.651], [-7.305, 9.297, 9.573], [-5.977, 3.984, 9.573], [-0.664, 2.656, 9.573], [0.885, 3.099, 7.305], [-5.755, 9.74, 7.305], [-4.427, 4.427, 7.305], [-8.412, 10.404, 7.305], [-7.084, 5.091, 7.305], [-1.771, 3.763, 7.305], [-1.107, 1.107, 7.305], [-7.748, 7.748, 7.305], [-2.435, 6.419, 7.305], [-10.404, 8.412, 6.98], [-5.091, 7.084, 6.98], [0.221, 5.755, 6.98]]}}], "run_times": ["starting structure from the learned potential PET-MAD, 2 runs (78 to 90 atoms): 50 s each on 16 vCPUs (Intel Xeon).", "r²SCAN+rVV10 relaxation in our DFT code, 2 runs (78 to 90 atoms): 2,414 to 2,900 s each on 16 vCPUs (AMD EPYC).", "r²SCAN+rVV10 single point in our DFT code, 2 runs (78 to 90 atoms): 206 to 295 s each on 60 vCPUs (Intel Xeon).", "r²SCAN+rVV10 single points on the whole and its two parts in our DFT code, 2 runs (78 to 90 atoms): 445 to 939 s each on 16 vCPUs (AMD EPYC, Intel Xeon).", "HSE06 run on the free sheet of BiOI for its spin–orbit shifts, without the coupling, started from r²SCAN, in our DFT code (6 atoms): 30 s on 16 vCPUs (Intel Xeon).", "HSE06 run on the free sheet of BiOI for its spin–orbit shifts, with the coupling, started from r²SCAN, in our DFT code (6 atoms): 369 s on 16 vCPUs (Intel Xeon)."]}